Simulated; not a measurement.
{"formula": "Rh2Pd3Pt3", "space_group": "Immm", "property": "magnetic ground state among collinear orders", "method": {"name": "r²SCAN", "program": "dft", "known_error": "On metals with no moment on V to Ni or in an f shell in our tests, it told rightly whether a magnet has a net moment or is an antiferromagnet in 4 of 7, gave moments to 7 of 18 that have no magnetic order, and made weak magnets' moments several times too large. Its competing phases and elements may have used any of our builds. Put on one zero, their energies agreed within 0.13 meV per atom in nine of ten, but about one magnetic run in fifty ended in another state."}, "notes": ["The moments are spins alone, and a site's is that within a sphere whose radius is about 0.4 of its atom's shortest bond.", "A label such as Pd1 counts that element's sites, in the structure's order.", "The values with spin–orbit coupling rest on a further run, with no atom moved and the spins started along c. All the others leave it out.", "The polarisation is averaged over about 0.1 eV.", "The magnetic orders were compared without spin–orbit coupling, which is strong on Rh, and can change which is lowest.", "r²SCAN can give a metal moments that are too large, or that the real one lacks, and can choose the wrong order."], "caution": "Some of these results are doubtful; see the notes after them.", "values": {"magnetic_order": "ferromagnetic", "kind_of_order_is_decided_in_this_method": true, "net_moment_μB_per_formula_unit": 4.61, "magnetisation_T": 0.45, "site_moments_μB": {"Rh": 1.17, "Pd1": 0.3, "Pd2": 0.45, "Pt1": 0.29, "Pt2": 0.46}, "spin_polarisation_at_fermi_level_percent": 1, "with_spin_orbit": {"sizes_of_spin_moments_μB": {"Rh": 1.13, "Pd": {"from": 0.28, "to": 0.41}, "Pt": {"from": 0.28, "to": 0.42}}, "net_spin_moment_μB_per_formula_unit": 4.34}, "without_it_on_the_same_k_points": {"sizes_of_spin_moments_μB": {"Rh": 1.21, "Pd": {"from": 0.32, "to": 0.45}, "Pt": {"from": 0.32, "to": 0.47}}, "net_spin_moment_μB_per_formula_unit": 4.76}, "list_of_orders": [{"order": "parallel spins", "energy_meV_per_magnetic_atom": 0}, {"order": "spins opposed in none of the Rh–Rh pairs at 2.75 Å, none at 3.87 Å and all of the Pd2–Pd2 pairs at 4.01 Å", "energy_meV_per_magnetic_atom": 27}, {"order": "spins opposed in half of the Rh–Rh pairs at 2.75 Å and all at 3.87 Å (0.2 μB on Rh, no moment on Pd and no moment on Pt)", "energy_meV_per_magnetic_atom": 90}]}, "structure": {"cell": {"a": 3.872, "b": 3.915, "c": 15.676}, "sites": [["Rh", "4i", 0, 0, 0.2502], ["Pd", "2a", 0, 0, 0], ["Pd", "4j", 0.5, 0, 0.1278], ["Pt", "2c", 0.5, 0.5, 0], ["Pt", "4j", 0.5, 0, 0.372]], "relaxed_in": "r²SCAN", "starting_structure": "a calculated one from the Alexandria database"}, "ground_state": {"method": "r²SCAN", "program": "dft", "energy_above_hull_meV_per_atom": 19}, "notes_on_the_results": {"notes": ["By their coarse meshes of k-points, the list's energies can be several meV off.", "This is the lowest state found from 35 collinear starts. The list's distances and energies, per Rh, are from rougher runs with fewer k-points, on the structure relaxed from parallel spins. With the two compared states relaxed and with the full k-points, the best other state lies 30 meV per Rh higher. The list leaves out further states, from +92 up."]}}